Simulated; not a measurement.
{"formula": "K4PaTa3O12", "space_group": "Im-3m", "property": "electric field gradients and quadrupole couplings", "method": {"name": "r²SCAN", "program": "dft", "known_error": "In our tests on 74 crystals, 83 quadrupole couplings of various elements lay typically 10% from the measured ones, and within 25% four times in five, though small ones can be far off."}, "notes": ["The gradients are for atoms at rest. Vzz is the tensor's principal value of largest size. A coupling is the size of eQVzz/h, for the isotope's tabulated quadrupole moment Q (Stone, IAEA, INDC(NDS)-0833, 2021). A site's number counts its element's sites in the structure's order.", "Spin–orbit coupling is left out, which can move the gradients at and beside Pa and Ta. In our tests it moved some heavy elements' by next to nothing, and Bi's in Bi₂Se₃ by over half.", "The remaining notes are on the crystal's structure and ground state.", "Few compounds of Pa have been made, so a missing competing phase is likelier than usual.", "Where empty 5f levels set the gap, that in r²SCAN can be far narrower than a hybrid functional's, and we haven't tested it against measurement.", "With spin–orbit coupling a gap in r²SCAN is usually too narrow, so it needn't be nearer the real one than the gap without."], "structure": {"cell": {"a": 8.171}, "sites": [["K", "8c", 0.25, 0.25, 0.25], ["Pa", "2a", 0, 0, 0], ["Ta", "6b", 0, 0.5, 0.5], ["O", "12d", 0.25, 0, 0.5], ["O", "12e", 0.2618, 0, 0]], "relaxed_in": "r²SCAN", "starting_structure": "a calculated one from the Alexandria database"}, "values": {"sites": {"K": {"Vzz_1e21_V_per_m2": 1.38, "asymmetry": 0.0, "Vzz_axis": "along ⟨111⟩", "isotope": "39K", "quadrupole_coupling_size_MHz": 2.01, "highest_NQR_line_MHz": 1.0}, "Pa": {"Vzz_1e21_V_per_m2": 0.0}, "Ta": {"Vzz_1e21_V_per_m2": -26.3, "asymmetry": 0.0, "isotope": "181Ta", "quadrupole_coupling_size_MHz": 2013, "highest_NQR_line_MHz": 431}, "O1": {"Vzz_1e21_V_per_m2": 3.6, "asymmetry": 0.0, "isotope": "17O", "quadrupole_coupling_size_MHz": 2.23, "highest_NQR_line_MHz": 0.668}, "O2": {"Vzz_1e21_V_per_m2": 0.19, "asymmetry": 0.0, "isotope": "17O", "quadrupole_coupling_size_MHz": 0.118, "highest_NQR_line_MHz": 0.035}}}, "ground_state": {"method": "r²SCAN", "program": "dft", "energy_above_hull_meV_per_atom": 33, "magnetic_order": "none"}, "notes_on_the_results": {"notes": ["Among the atoms of K, Vzz lies along 4 different directions."]}, "run_times": {"this_property": ["r²SCAN single point with electric field gradients (20 atoms, 6×6×6 k-mesh): 20 s on 4 vCPUs (Intel Xeon)."]}}